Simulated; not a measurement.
{"formula": "La2RhAu", "space_group": "R-3m", "property": "orbital make-up of the electronic states", "method": {"name": "r²SCAN, with Löwdin's projections of the states", "program": "our DFT code", "known_error": "In our tests on 61 crystals, our DFT code and VASP agreed within 0.05 eV on a centre and 1 point on a share nine times in ten, but another choice of orbitals often changes a share by 10 to 60% of itself, and typically moves a centre by 0.1 eV, or by 0.3 for an early metal's d and 0.7 for a metal's p."}, "notes": ["Our DFT code projects the states on free atoms' orbitals, made orthogonal by Löwdin's method, and our own script averages over energy, so counts and shares are approximate.", "A shell's centre is the mean energy of the middle 80% of its filled states, over all its element's atoms, and its marks are the means around their 10% and 90% points. Its count includes its share of the bonds, so a formally empty shell has one too.", "Energies are from the Fermi level, and states are counted down to −12 eV, or −17 for La 5d. A shell may have gaps between its marks, so its centre is a mean and needn't be a level. Weight in a distant band can pull a mark far out, and the centre too.", "Densities of states are of both spins, and are converged to about 5%, except beside narrow peaks and in dips. Those at the Fermi level are averaged over about 0.1 eV, so beside a steep edge they take in its tail.", "The rest of the states lies in shells that aren't named, such as most elements' outer s, or in no orbital, as between the atoms. Most metals' empty p shells aren't projected on, so their neighbours' counts and shares take in part of that weight.", "The d shell of La is wide enough to take in part of the neighbours' states, so its weight in the filled states and at the Fermi level can be too high.", "The f shell of La is empty in the free atom, so its count is mixed in from other states, and its weight in the filled states and at the Fermi level depends much on the projection.", "These states are calculated without spin–orbit coupling, which would split Au 5d."], "values": {"filled_shells": {"La 5d": {"electrons_per_atom": 2.0, "centre_eV": -2.25, "lower_mark_eV": -4.8, "upper_mark_eV": -0.3}, "La 4f": {"electrons_per_atom": 0.2, "centre_eV": -2.09, "lower_mark_eV": -4.1, "upper_mark_eV": -0.3}, "Rh 4d": {"electrons_per_atom": 8.4, "centre_eV": -2.45, "lower_mark_eV": -3.0, "upper_mark_eV": -2.1}, "Au 5d": {"electrons_per_atom": 9.6, "centre_eV": -4.98, "lower_mark_eV": -5.2, "upper_mark_eV": -4.6}}, "states_at_the_fermi_level_per_eV_per_atom": 0.49, "mean_states_per_eV_per_atom_in_ranges_from_the_fermi_level": {"−1.5 to 0 eV": 0.38, "−0.3 to 0 eV": 0.49, "0 to 0.3 eV": 0.57, "0 to 1.5 eV": 1.03}, "shares_at_the_fermi_level_percent": {"La 5d": 58, "La 4f": 7, "Rh 4d": 4, "Au 5d": 2, "the rest": 30}, "states_at_the_fermi_level_per_eV_per_atom_of_its_element": {"La 5d": 0.57, "La 4f": 0.064, "Rh 4d": 0.075, "Au 5d": 0.031}}, "structure": {"cell": {"a": 4.204, "c": 21.697}, "sites": [["La", "6c", 0, 0, 0.2599], ["Rh", "3a", 0, 0, 0], ["Au", "3b", 0, 0, 0.5]], "relaxed_in": "r²SCAN", "starting_structure": "a calculated one from the Alexandria database"}, "ground_state": {"method": "r²SCAN", "program": "our DFT code", "energy_above_hull_meV_per_atom": 40, "magnetic_order": "none"}, "notes_on_the_results": {"notes": ["Within 1.5 eV of the Fermi level the density of states, per eV and atom and averaged over about 0.1 eV, is highest (2.04) at +1.15 eV. Within 1.5 eV of the Fermi level it is lowest (0.079) at −1.25 eV.", "The remaining notes are on the crystal's structure and ground state.", "Another structure of this formula, one from Alexandria in space group P2_1/m, lies 36 meV per atom below the crystal."]}, "run_times": {"this_property": ["Our DFT code, r²SCAN single point with density of states (4 atoms, 10×10×10 k-mesh, 18×18×18 k-mesh for the density of states): 18 s on 16 vCPUs (Intel Xeon)."]}}